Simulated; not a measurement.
{"title": "Next cycle's ligand exchange, on α-cristobalite SiO₂(101) with 4.9 single silanols per nm²: first BCl₃ binds at O–H and loses Cl as HCl; then H₂O replaces the grafted group's Cl with OH, releasing HCl (twice); and in this step InMe₃ binds at the grafted group's O–H and loses Me as CH₄", "sort": "next cycle's ligand exchange", "process": "Steps of this sort occur in a precursor's half-cycle of atomic layer deposition. These molecules and this surface are one of many combinations that were calculated for comparison, and need not be a working process.", "equation": "B–O–H* + InMe₃ → B–O–InMe₂* + CH₄", "notation": "A star marks what is bound to the surface. The atoms before a grafted atom count the surface's hydrogens that its ligands have taken, and it may be bonded to more. Me is methyl.", "surface": "α-cristobalite SiO₂(101) with 4.9 single silanols per nm², carrying the product of O–H* + BCl₃ → O–BCl₂* + HCl, and then of O–BCl₂* + H₂O → O–BCl(OH)* + HCl, and then of O–BCl(OH)* + H₂O → O–B(OH)₂* + HCl. Its B atom is bonded to one O of the face's own", "molecules": ["BCl₃, boron trichloride", "H₂O, water", "InMe₃, trimethylindium (TMIn)", "CH₄, methane"], "series": [{"series": "on α-cristobalite SiO₂(101) with 4.9 single silanols per nm²: first BCl₃ binds at O–H and loses Cl as HCl; then H₂O replaces the grafted group's Cl with OH, releasing HCl (twice); and in this step MMe₃ binds at the grafted group's O–H and loses Me as CH₄", "what_changes": "the central atom M", "here": "In"}, {"series": "on α-cristobalite SiO₂(101) with 4.9 single silanols per nm², at a grafted M–OH: InMe₃ binds at O–H and loses Me as CH₄", "what_changes": "the hydroxide or amide that is grafted beneath", "here": "B(OH)₂"}], "method": {"slab": "The slab was cut from the bulk crystal, with two sheets of tetrahedra. Its lowest layers are held at the bulk's places, and their cut bonds are capped with H. Its top was annealed with the learned potential PET-MAD-S 1.6, and r²SCAN+rVV10 then chose among several forms. The cell has r²SCAN+rVV10's own lattice constants. For this record DFT relaxed all but the 40 held atoms of the slab's 116 (BSi₃₂H₁₇O₆₆), in a periodic cell of 12.86 by 12.86 Å at 99° (1.63 nm²) that is 27.5 Å high. Any DFT that went into making the slab beforehand, as for its lattice constants, was done in our DFT code, another plane-wave PAW code.", "dft": "Plane-wave PAW DFT in VASP 6.6.1, with a cutoff of 500 eV, the Γ point alone, Gaussian smearing of 0.01 eV and a dipole correction. Each gas is one molecule in a box, at the same cutoff. The PAW datasets are VASP's B_GW, C_GW_new, H_GW, In_d, O_GW_new and Si, whose projectors are applied in real space on slabs. Structures were converged on r²SCAN+rVV10's own forces, to 0.03 eV/Å unless a doubt says otherwise, by our optimiser, in which a learned potential only chooses the next point. Each energy is then a single point from a fresh start, with its total moment held at a whole number. Where a closed shell on a slab had orbitals that polarise easily, or a narrow gap, a start with opposed moments was tried too, and a triplet if that won, if the gap was narrow or, in r²SCAN+rVV10, if one atom had filled and empty levels close together. A molecule with a small gap was tried at other total moments. Other methods began from r²SCAN+rVV10's moments, and on a slab kept an open shell's total. The lowest state is given, and that search can miss a lower one. The values in HSE06-D3(BJ), rev-vdW-DF2 and RPBE are such single points on r²SCAN+rVV10's structures, and not those methods' own minima or saddles. RPBE has no dispersion term, so can put a state that dispersion binds, as it does a large adsorbed molecule, far too high. Short launches in RPBE start each run, seed its spins, and print the charges of r²SCAN+rVV10's orbitals, which they then hold still. Their energies and forces, of which VASP can warn, aren't used.", "search": "Paths were searched with the potential PET-MAD (PET-MAD-S 1.6, learned from r²SCAN without spin), with D3(BJ) added. From 6 choices of reacting atoms it relaxed 224 poses with the bonds half made, tried to climb from 32 of them to saddles, and drove the bonds from 20 other starts, and found 34 paths, repeats included. The choices were of these sorts: at an OH bonded to one B, with that group's own hydrogen; at an OH bonded to one B, with the proton of a neighbour, an OH bonded to one B. A second learned potential made 171 further searches for saddles and relaxed 200 poses of the adsorbed gas. The path that is given began as the second potential's proposal. 8 of the lowest paths were then tried in DFT. The record gives one that runs downhill from the gas if there is one, and otherwise the lowest, preferring those without side reactions. Each saddle has a negative curvature in DFT, and was followed down on both sides. A lower path, or another reaction altogether, may exist. Any barrier between the gas and the path's start wasn't searched for in DFT.", "zero_point_terms": "They are harmonic, from the vibrations of 18 atoms at and around the reacting bonds, with all the others held. Each is for r²SCAN+rVV10's own states, and needn't suit a method whose value is between others. DFT's are from central differences of 0.03 Å, which soften the turning of an X–H, so that a free H₂'s or HF's reads up to about 200i cm⁻¹. "}, "known_errors": ["This sort of step missed our check against measurements. Against 4 measured apparent activation energies, of silanes with silica's OH and of water with Al–CH₃, with zero-point terms added, r²SCAN+rVV10 was off by 0.27 eV on average (31% of their mean size), and too low in 2. On the same structures the error was 0.26 eV (30%) in HSE06-D3(BJ), 0.28 eV (33%) in rev-vdW-DF2, 0.48 eV (56%) in RPBE. Of 5 differences over 0.3 eV between those cases, r²SCAN+rVV10 had the right sign in 3, and was off by 0.45 eV (55%) on average. One reference was measured in supercritical CO₂, and one is our slope through two measured rates. No barrier of a metal precursor, or on a nitride, was checked. As a rough test of energies, one molecule's ligand exchanges in r²SCAN+rVV10 released this share of a whole cycle's measured heat, which includes the film's condensation: 72% for Al₂O₃. These checks, and any counts of repeated searches, are from calculations in our DFT code, another code. On our DFT code's structures for 81 cases, VASP's barriers and energies differed from that code's by a mean 0.016 eV in r²SCAN+rVV10 (1.4% of their mean size), by 0.009 eV or less in HSE06-D3(BJ) and RPBE (under 1%), and by 0.031 eV in rev-vdW-DF2 (3%). In the 38 quickest of 64 cases that were repeated whole, r²SCAN+rVV10's values differed by a median 0.013 eV (1%). But three of those searches ended with another path or site, and had values up to fourfold, or 1.5 eV, apart.", "In 97 random steps of this kind, searched with one potential, a second search with twice the tries found a path more than 0.1 eV lower, or one with no barrier, in 16, where barriers averaged 0.9 eV. Three slower ones hadn't ended, and neither search can find a mechanism that wasn't among its routes.", "In our DFT code, a finer k-mesh moved barriers and reaction energies by under 0.01 eV on average (under 1%), and by 0.17 eV at most.", "Energies are electronic ones, extrapolated to no smearing, with no zero-point, thermal or entropy terms and no spin–orbit coupling. They hold for this slab and coverage, and the slab's size wasn't varied for this case."], "doubts": ["Some of these results are doubtful; see the notes after them."], "reacting_bonds": {"site_and_mechanism": "at an OH bonded to one B, with that group's own hydrogen", "bonds_to_form": ["H114–C118", "In117–O112"], "bonds_to_break": ["O112–H114", "In117–C118"]}, "outcome": "One saddle was found on the path.", "values": [{"quantity": "barrier", "definition": "The energy of the saddle less that of the adsorbed complex. The path itself starts 0.08 eV above the latter, and no barrier between those two was calculated.", "eV": {"r²SCAN+rVV10": 0.66, "HSE06-D3(BJ)": 0.74, "rev-vdW-DF2": 0.6, "RPBE": 0.64}, "agreement": "The slab's 3 methods with dispersion span 0.14 eV, or 21% of r²SCAN+rVV10's value.", "zero_point_term_to_add_eV": {"r²SCAN+rVV10": -0.14}}, {"quantity": "saddle's energy from the gas", "definition": "The energy of the saddle less that of the reactants apart. It's negative where the saddle lies below the gas's level.", "eV": {"r²SCAN+rVV10": -0.21, "HSE06-D3(BJ)": -0.14, "rev-vdW-DF2": -0.1, "RPBE": 0.7}, "agreement": "The slab's 3 methods with dispersion agree on the sign, and span 0.11 eV, or 52% of r²SCAN+rVV10's value. RPBE, without dispersion, has the opposite sign to r²SCAN+rVV10.", "zero_point_term_to_add_eV": {"r²SCAN+rVV10": -0.08}}, {"quantity": "reverse barrier", "definition": "The energy of the saddle less that of the path's end.", "eV": {"r²SCAN+rVV10": 1.56, "HSE06-D3(BJ)": 1.56, "rev-vdW-DF2": 1.51, "RPBE": 1.6}, "agreement": "The slab's 3 methods with dispersion span 0.05 eV, or 3% of r²SCAN+rVV10's value.", "zero_point_term_to_add_eV": {"r²SCAN+rVV10": -0.13}}, {"quantity": "largest rise", "definition": "Each method's own largest rise from one state to a later one, between the reactants and the products, among the states that it calculated. In r²SCAN+rVV10 it's from the adsorbed complex to the saddle.", "eV": {"r²SCAN+rVV10": 0.66, "HSE06-D3(BJ)": 0.74, "rev-vdW-DF2": 0.6, "RPBE": 0.7}, "agreement": "The slab's 3 methods with dispersion span 0.14 eV, or 21% of r²SCAN+rVV10's value.", "zero_point_term_to_add_eV": {"r²SCAN+rVV10": -0.14}}, {"quantity": "adsorption energy", "definition": "The energy of the adsorbed complex less that of the reactants apart. It's negative where the gas binds, before it reacts. Only places near the reacting sites were searched.", "eV": {"r²SCAN+rVV10": -0.87, "HSE06-D3(BJ)": -0.88, "rev-vdW-DF2": -0.69, "RPBE": 0.07}, "agreement": "The slab's 3 methods with dispersion agree on the sign, and span 0.19 eV, or 22% of r²SCAN+rVV10's value. RPBE, without dispersion, has the opposite sign to r²SCAN+rVV10.", "zero_point_term_to_add_eV": {"r²SCAN+rVV10": 0.06}}, {"quantity": "reaction energy", "definition": "The energy of the products apart less that of the reactants apart. It's negative where the step releases energy. The surface after was relaxed from this path's end, and may not be in its lowest form.", "eV": {"r²SCAN+rVV10": -1.68, "HSE06-D3(BJ)": -1.6, "rev-vdW-DF2": -1.57, "RPBE": -1.01}, "agreement": "The slab's 3 methods with dispersion agree on the sign, and span 0.11 eV, or 7% of r²SCAN+rVV10's value. RPBE, without dispersion, has the same sign as r²SCAN+rVV10.", "zero_point_term_to_add_eV": {"r²SCAN+rVV10": 0.03}}, {"quantity": "reaction energy to the lowest product found", "definition": "The same equation's energy, to the lowest product of a separate search over sites and conformers, which a learned potential proposed and DFT relaxed. No path to that product was calculated. This case's series take this value. Its route or site, before it relaxed: at an OH bonded to one B, with that group's own hydrogen. In it O112 is bonded to B111 and In117; In117 is bonded to C118, C126, O112 and O104.", "eV": {"r²SCAN+rVV10": -1.95, "HSE06-D3(BJ)": -1.81, "rev-vdW-DF2": -1.82, "RPBE": -1.13}, "agreement": "The slab's 3 methods with dispersion agree on the sign, and span 0.14 eV, or 7% of r²SCAN+rVV10's value. RPBE, without dispersion, has the same sign as r²SCAN+rVV10."}, {"quantity": "reaction energy before anything leaves", "definition": "The energy of the path's end less that of the reactants apart.", "eV": {"r²SCAN+rVV10": -1.77, "HSE06-D3(BJ)": -1.69, "rev-vdW-DF2": -1.61, "RPBE": -0.9}, "agreement": "The slab's 3 methods with dispersion agree on the sign, and span 0.16 eV, or 9% of r²SCAN+rVV10's value. RPBE, without dispersion, has the same sign as r²SCAN+rVV10.", "zero_point_term_to_add_eV": {"r²SCAN+rVV10": 0.05}}, {"quantity": "desorption energy of what leaves", "definition": "The energy of the products apart less that of the path's end. It includes the surface's relaxation afterwards, and no barrier to it was searched for.", "eV": {"r²SCAN+rVV10": 0.09, "HSE06-D3(BJ)": 0.1, "rev-vdW-DF2": 0.03, "RPBE": -0.11}, "agreement": "The slab's 3 methods with dispersion agree on the sign, and span 0.07 eV. RPBE, without dispersion, has the opposite sign to r²SCAN+rVV10.", "zero_point_term_to_add_eV": {"r²SCAN+rVV10": -0.02}}], "rate_constants": {"about": "log₁₀ of rates in s⁻¹ over one saddle at one site, by harmonic transition-state theory. Each takes its method's energies, and r²SCAN+rVV10's quantum vibrations of the atoms that the zero-point terms cover, with those under 50 cm⁻¹ raised to that. The spread is that of the methods with dispersion. It isn't the whole error, since tunnelling, other paths, anharmonic motion and the other atoms' entropy are left out. None is given where a barrier is too low for the theory, or from a molecule that the method binds by under 3kT. They haven't been checked against measurements, and aren't rates of growth or etching.", "tables": [{"of": "From the gas over the saddle. It's for a free site and an ideal gas at 1 Torr, and holds while adsorbed molecules mostly desorb again. None is given where they would mostly fill the site.", "rates": [{"celsius": 100, "log10_per_second": {"r²SCAN+rVV10": 3.3, "HSE06-D3(BJ)": 2.3, "rev-vdW-DF2": 1.7, "RPBE": -9.1}, "spread_in_decades": 1.6}, {"celsius": 200, "log10_per_second": {"r²SCAN+rVV10": 2.4, "HSE06-D3(BJ)": 1.7, "rev-vdW-DF2": 1.2, "RPBE": -7.3}, "spread_in_decades": 1.2}, {"celsius": 300, "log10_per_second": {"r²SCAN+rVV10": 1.9, "HSE06-D3(BJ)": 1.3, "rev-vdW-DF2": 0.9, "RPBE": -6.1}, "spread_in_decades": 1.0}, {"celsius": 400, "log10_per_second": {"r²SCAN+rVV10": 1.6, "HSE06-D3(BJ)": 1.0, "rev-vdW-DF2": 0.7, "RPBE": -5.3}, "spread_in_decades": 0.9}]}, {"of": "From the adsorbed complex over the saddle. The molecule can desorb instead, so this doesn't rank gases by how readily they react.", "rates": [{"celsius": 100, "log10_per_second": {"r²SCAN+rVV10": 5.5, "HSE06-D3(BJ)": 4.5, "rev-vdW-DF2": 6.4, "RPBE": null}, "spread_in_decades": 1.9}, {"celsius": 200, "log10_per_second": {"r²SCAN+rVV10": 7.0, "HSE06-D3(BJ)": 6.2, "rev-vdW-DF2": 7.7, "RPBE": null}, "spread_in_decades": 1.5}, {"celsius": 300, "log10_per_second": {"r²SCAN+rVV10": 7.9, "HSE06-D3(BJ)": 7.3, "rev-vdW-DF2": 8.5, "RPBE": null}, "spread_in_decades": 1.2}, {"celsius": 400, "log10_per_second": {"r²SCAN+rVV10": 8.6, "HSE06-D3(BJ)": 8.1, "rev-vdW-DF2": 9.1, "RPBE": null}, "spread_in_decades": 1.0}]}]}, "notes": ["HSE06-D3(BJ)'s exact exchange is on VASP's coarser grid (PRECFOCK = Fast). "], "states": {"about": "All of these are r²SCAN+rVV10's, unless a key names another method. An atom's number is its place in the cell, and a bonded neighbour is any atom within about 1.3 times the sum of the covalent radii, which at a saddle can be a mere contact. Energies count from the surface before the step, with any arriving gas far away. An imaginary wavenumber is from DFT's curvature along a direction that the optimiser's model gave, so its size is roughly a lower limit. Stiff vibrations are the harmonic ones above 1300 cm⁻¹, of the atoms around the reacting bonds alone. A slab's gap and edges are those of the whole thin slab at its k-points, surface states and underside included, so they aren't the material's own. Where a molecule has no bound empty level, its LUMO is a state of its box. The dipole is the whole cell's, and is positive where its positive end is on top. Bader's charges are from VASP's smooth valence density, in basins that critic2 found, and in tests lay up to 0.23 e from those of our DFT code (about 6% of Si's, and 10% of H's). ", "in_order": [{"state": "the surface before the step", "is": "a minimum", "lengths_Å": {"O112–H114": 0.96}, "stiff_vibrations_per_cm": [1345, 3553, 3807], "bonded_neighbours_Å": {"O112": "H114 0.96, B111 1.37", "H114": "O112 0.96"}, "bader_charges_e": {"O112": -1.44, "H114": 0.67}, "gap_eV": {"r²SCAN+rVV10": 6.63, "HSE06-D3(BJ)": 7.7}, "band_edges_from_the_vacuum_eV": {"r²SCAN+rVV10": {"highest_filled": -8.05, "lowest_empty": -1.42}, "HSE06-D3(BJ)": {"highest_filled": -8.98, "lowest_empty": -1.28}}, "dipole_e_Å": 0.03}, {"state": "the arriving gas", "is": "a molecule of InC₃H₉", "lengths_Å": {"In117–C118": 2.17}, "bonded_neighbours_Å": {"In117": "C118 2.17, C122 2.17, C126 2.17", "C118": "H121 1.09, H120 1.09, H119 1.09, In117 2.17"}, "bader_charges_e": {"In117": 1.19, "C118": -0.32}, "homo_lumo_gap_eV": {"r²SCAN+rVV10": 4.72, "HSE06-D3(BJ)": 5.37}}, {"state": "the adsorbed complex", "is": "a minimum off the path, the lowest that was found with the gas whole, which may lie at another site", "energy_eV": -0.87, "lengths_Å": {"In117–C118": 2.17, "In117–O105": 2.41, "In117–Si82": 3.62}, "bonded_neighbours_Å": {"Si82": "O86 1.61, O80 1.62, O58 1.62, O105 1.64", "O105": "H113 0.98, Si82 1.64, In117 2.41", "In117": "C118 2.17, C126 2.18, C122 2.20, O105 2.41", "C118": "H120 1.09, H119 1.09, H121 1.09, In117 2.17"}, "bader_charges_e": {"Si82": 3.24, "O105": -1.5, "In117": 1.28, "C118": -0.32, "sum over the atoms from the gas": 0.01}, "gap_eV": {"r²SCAN+rVV10": 4.64, "HSE06-D3(BJ)": 5.32}, "dipole_e_Å": 0.07, "other_bonds_since_the_reactants": "O105–In117 formed"}, {"state": "the path's start", "is": "a minimum", "energy_eV": -0.79, "lengths_Å": {"H114–C118": 2.82, "In117–O112": 3.94, "O112–H114": 0.96, "In117–C118": 2.18}, "other_bonds_since_the_reactants": "O105–In117 formed"}, {"state": "the saddle", "is": "a saddle", "energy_eV": -0.21, "lengths_Å": {"H114–C118": 1.41, "In117–O112": 3.09, "O112–H114": 1.23, "In117–C118": 2.39}, "angles_deg": {"O112–H114–C118": 171, "In117–C118–H114": 72, "H114–O112–In117": 44, "C118–In117–O112": 56}, "imaginary_wavenumber_per_cm": 1077, "bonded_neighbours_Å": {"O112": "H114 1.23, B111 1.34", "H114": "O112 1.23", "In117": "C122 2.14, C126 2.15, C118 2.39, O105 2.32", "C118": "H120 1.09, H121 1.10, H119 1.10, In117 2.39"}, "bader_charges_e": {"O112": -1.46, "H114": 0.48, "In117": 1.35, "C118": -0.37}, "gap_eV": {"r²SCAN+rVV10": 5.07, "HSE06-D3(BJ)": 5.77}, "dipole_e_Å": 0.24, "other_bonds_since_the_reactants": "O105–In117 formed"}, {"state": "the path's end", "is": "a minimum", "energy_eV": -1.77, "lengths_Å": {"H114–C118": 1.09, "In117–O112": 2.46, "O112–H114": 2.77, "In117–C118": 3.45}, "bonded_neighbours_Å": {"O112": "H113 1.00, B111 1.37, In117 2.46", "H114": "C118 1.09", "In117": "C122 2.13, C126 2.14, O105 2.16, O112 2.46", "C118": "H121 1.09, H120 1.09, H114 1.09, H119 1.09"}, "bader_charges_e": {"O112": -1.47, "H114": 0.04, "In117": 1.41, "C118": 0.06}, "gap_eV": {"r²SCAN+rVV10": 5.49, "HSE06-D3(BJ)": 6.13}, "dipole_e_Å": 0.31, "other_bonds_since_the_reactants": "O105–In117 and O112–H113 formed, and O105–H113 parted"}, {"state": "the surface after the step", "is": "a minimum", "lengths_Å": {"In117–O112": 2.47}, "bonded_neighbours_Å": {"O112": "H113 1.00, B111 1.37, In117 2.47", "In117": "C126 2.13, C122 2.13, O105 2.17, O112 2.47"}, "bader_charges_e": {"O112": -1.46, "In117": 1.38}, "gap_eV": {"r²SCAN+rVV10": 5.37, "HSE06-D3(BJ)": 6.04}, "band_edges_from_the_vacuum_eV": {"r²SCAN+rVV10": {"highest_filled": -6.78, "lowest_empty": -1.41}, "HSE06-D3(BJ)": {"highest_filled": -7.32, "lowest_empty": -1.29}}, "dipole_e_Å": 0.17, "other_bonds_since_the_reactants": "O105–In117 and O112–H113 formed, and O105–H113 parted"}, {"state": "the leaving gas", "is": "a molecule of CH₄", "lengths_Å": {"H114–C118": 1.09}, "bonded_neighbours_Å": {"H114": "C118 1.09", "C118": "H119 1.09, H120 1.09, H114 1.09, H121 1.09"}, "bader_charges_e": {"H114": 0.0, "C118": 0.0}, "homo_lumo_gap_eV": {"r²SCAN+rVV10": 9.68, "HSE06-D3(BJ)": 10.15}}]}, "structures": {"about": "Positions in Å of the reacting groups and the atoms that hold them, with the vacuum along +z. The slab is periodic in its plane, so two bonded atoms may be printed a cell apart. The minima and saddles are r²SCAN+rVV10's.", "the path's start": "O105 1.33 14.87 14.37; B111 2.00 11.28 14.80; O112 1.95 12.45 15.51; H113 1.49 13.94 14.66; H114 2.52 12.51 16.28; In117 2.22 16.34 16.13; C118 1.85 14.86 17.69; H119 1.62 15.36 18.64; H120 2.73 14.23 17.86; H121 1.00 14.23 17.43; C122 0.95 18.00 15.57; H123 -0.11 17.83 15.81; H124 1.03 18.16 14.49; H125 1.28 18.91 16.07; C126 4.32 16.57 15.49; H127 4.99 16.62 16.35; H128 4.61 15.74 14.84; H129 4.35 17.51 14.93", "the saddle": "O105 1.39 14.84 14.37; B111 1.84 11.47 14.81; O112 1.69 12.65 15.41; H113 1.36 13.83 14.64; H114 2.54 13.12 16.17; In117 2.61 15.48 16.24; C118 3.63 13.46 16.99; H119 3.84 14.10 17.86; H120 4.55 13.35 16.42; H121 3.42 12.49 17.45; C122 0.91 15.93 17.46; H123 0.28 15.03 17.52; H124 0.33 16.74 17.02; H125 1.22 16.21 18.47; C126 4.40 16.38 15.45; H127 5.14 16.46 16.25; H128 4.76 15.71 14.66; H129 4.18 17.37 15.03", "the path's end": "O105 1.15 14.81 14.33; B111 1.96 11.39 14.80; O112 1.89 12.62 15.39; H113 1.32 13.21 14.82; H114 3.41 12.38 17.69; In117 2.53 14.91 16.00; C118 4.44 12.72 17.86; H119 4.44 13.72 18.29; H120 4.98 12.72 16.91; H121 4.92 12.04 18.55; C122 1.20 14.98 17.66; H123 0.68 14.02 17.71; H124 0.46 15.77 17.49; H125 1.72 15.17 18.60; C126 4.47 15.43 15.27; H127 5.23 15.22 16.02; H128 4.68 14.87 14.35; H129 4.44 16.50 15.04"}, "notes_on_the_results": {"doubts": ["By the path's end, O105–H113 parted too. The equation doesn't show that, and the energies include it."]}, "run_times": ["search for the lowest product with the learned potential PET-MAD and D3(BJ), 4 runs (116 to 129 atoms): 471 to 582 s each on 16 vCPUs (AMD EPYC).", "first guesses at the step's saddles with the learned potential PET-MAD and D3(BJ), 4 runs (116 to 129 atoms): 339 to 441 s each on 16 vCPUs (AMD EPYC, Intel Xeon).", "relaxations with a learned potential, and not DFT, 5 runs (114 to 129 atoms): 27 to 71 s each on one shared H100.", "checks of the proposed structures with the learned potential PET-MAD and D3(BJ), 5 runs (116 to 129 atoms): 44 to 444 s each on 8 vCPUs (AMD EPYC).", "r²SCAN+rVV10 relaxation in VASP, with the learned potential PET-MAD choosing the steps, 26 runs (112 to 129 atoms): 230 to 1,500 s each on 32 vCPUs (AMD EPYC, Intel Xeon).", "r²SCAN+rVV10 single point in VASP, after a rough start in RPBE, 29 runs (112 to 129 atoms): 189 to 1,094 s each on 32 vCPUs (AMD EPYC, Intel Xeon).", "r²SCAN+rVV10 relaxation of a molecule in VASP, with the learned potential PET-MAD choosing the steps, 5 runs (3 to 13 atoms): 83 to 1,842 s each on 8 vCPUs (AMD EPYC, Intel Xeon).", "r²SCAN+rVV10 single point of a molecule in VASP, after a rough start in RPBE, 5 runs (3 to 13 atoms): 80 to 201 s each on 8 vCPUs (AMD EPYC, Intel Xeon).", "search for the step's paths with the learned potential PET-MAD and D3(BJ) (129 atoms): 6,851 s on 16 vCPUs (AMD EPYC).", "searches for saddles and their ends with a learned potential, and not DFT, 3 runs (129 atoms): 19 to 102 s each on one shared H100.", "turning groups about their bonds, with no energies: 2 s on 4 vCPUs (Intel Xeon).", "r²SCAN+rVV10 search for saddles and their ends in VASP, with the learned potential PET-MAD choosing the steps (129 atoms): 9,000 s on 32 vCPUs (AMD EPYC).", "rev-vdW-DF2 single point in VASP, after a rough start in RPBE, 6 runs (116 to 129 atoms): 260 to 488 s each on 16 vCPUs (AMD EPYC, Intel Xeon).", "RPBE single point in VASP, after a rough start in RPBE, 6 runs (116 to 129 atoms): 150 to 454 s each on 16 vCPUs (AMD EPYC, Intel Xeon).", "HSE06-D3(BJ) single point in VASP, after a rough start in RPBE, 6 runs (116 to 129 atoms): 346 to 704 s each on 32 vCPUs (AMD EPYC, Intel Xeon).", "rev-vdW-DF2 single point of a molecule in VASP, after a rough start in RPBE, 2 runs (5 to 13 atoms): 30 to 94 s each on 8 vCPUs (AMD EPYC, Intel Xeon).", "RPBE single point of a molecule in VASP, after a rough start in RPBE, 2 runs (5 to 13 atoms): 17 to 39 s each on 8 vCPUs (AMD EPYC).", "HSE06-D3(BJ) single point of a molecule in VASP, after a rough start in RPBE, 2 runs (5 to 13 atoms): 24 to 58 s each on 8 vCPUs (AMD EPYC, Intel Xeon).", "r²SCAN+rVV10 force constants by finite differences in VASP, 5 runs (116 to 129 atoms): 2,729 to 10,397 s each on 32 vCPUs (AMD EPYC, Intel Xeon).", "r²SCAN+rVV10 force constants by finite differences in VASP, 2 runs (5 to 13 atoms): 524 to 3,836 s each on 8 vCPUs (AMD EPYC, Intel Xeon)."]}